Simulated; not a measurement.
{"formula": "YBiWO6", "space_group": "P-31c", "property": "effective masses", "method": {"name": "r²SCAN without spin–orbit coupling or phonons, as the bare bands' conductivity masses, averaged over each edge's carriers at 300 K", "program": "The DFT code and BoltzTraP2 26.3.1", "known_error": "Without spin–orbit coupling, masses in compounds of Tl, Pb, Bi, Po or At can be far off, and in our tests on two lead chalcogenides were about four times the measured ones or more."}, "notes": ["A carrier's mass is the harmonic mean over directions.", "The distance to the next band is the least at one k-point, among the states within 0.1 eV of the edge.", "Spin–orbit coupling on its heavy atoms can change the masses markedly.", "The remaining notes are on the crystal's structure and ground state.", "The gap in r²SCAN is typically 20 to 30% too narrow, by our tests.", "With spin–orbit coupling a gap in r²SCAN is usually too narrow, so it needn't be nearer the real one than the gap without."], "structure": {"cell": {"a": 5.549, "c": 9.505}, "sites": [["Y", "2c", "1/3", "2/3", 0.25], ["Bi", "2b", 0, 0, 0], ["W", "2d", "2/3", "1/3", 0.25], ["O", "12i", 0.0432, 0.3802, 0.6372]], "relaxed_in": "r²SCAN", "starting_structure": "a calculated one from the Alexandria database"}, "values": {"electron_mass_mₑ": 0.82, "electron_masses_by_direction_mₑ": {"in the ab plane": 0.92, "along c": 0.68}, "electron_density_of_states_mass_mₑ": 1.8, "effective_density_of_conduction_states_at_300_K_per_cm3": 6.1e+19, "conduction_bottom_at": "M", "distance_to_the_next_conduction_band_eV": 0.57, "hole_mass_mₑ": 0.57, "hole_masses_by_direction_mₑ": {"in the ab plane": 0.53, "along c": 0.68}, "hole_density_of_states_mass_mₑ": 0.56, "effective_density_of_valence_states_at_300_K_per_cm3": 1e+19, "valence_top_at": "Γ", "distance_to_the_next_valence_band_eV": 1.07}, "ground_state": {"method": "r²SCAN", "program": "dft", "energy_above_hull_meV_per_atom": 118, "magnetic_order": "none"}, "run_times": {"this_property": ["r²SCAN single point with band energies (18 atoms, 48 k-points, bands at 40 k-points): 16 s on 4 vCPUs (AMD EPYC).", "r²SCAN single point with band energies, 4 runs (18 atoms, 48 k-points): from 10 s (bands at 188 k-points) to 18 s (bands at 320 k-points) on 16 vCPUs (AMD EPYC), summing to 63 s.", "BoltzTraP2, band interpolation and Boltzmann transport (18 atoms, 3 bands, 348 irreducible k-points): 5 s on 4 vCPUs (AMD EPYC).", "Together these used 18 vCPU-minutes."]}}